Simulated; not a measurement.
{"material": "amorphous Ge₃₄Sb₃₁Te₃₅", "family": "selector and phase-change alloys", "design": {"base": "Ge", "second": "Te", "second_percent": 35, "third": "Sb", "third_percent": 31, "fourth": null, "fourth_percent": 0}, "nominal_atomic_percent": {"Ge": 34.0, "Sb": 31.0, "Te": 35.0}, "method": "One cell of this glass, which learned potentials quenched from the melt and DFT then relaxed. One cell's values scatter about the glass's. The melts were cooled under a load, which was chosen to bring six trial glasses near their measured densities. So fast a quench leaves more disorder than a real glass has, and the composition may really crystallise or unmix. VASP then calculated the cells in r²SCAN+rVV10 at one k-point, without spin. A cell counts as relaxed if no force is over 0.15 eV/Å. A learned potential proposes how the ions follow a strain or a field, and directions in which it slides are pinned. That can leave one cell's modulus a fifth too high. The moduli are Voigt's averages, an upper bound. Neighbours are counted within 0.4 Å of the sum of their covalent radii but not across four-membered rings, and their means are over the atoms. The mean bond length averages each kind of bond's median. The formation energy is from the elements' crystals and molecules, whose runs had their own cutoff and k-meshes, with no correction. The electrons' responses are plain r²SCAN's. The spectrum is of independent electrons on a finer mesh, with the empty bands raised by HSE06's shift. Tauc's line is fitted where α is 100,000 to 400,000 per cm. The index is at 1550 nm, from that spectrum alone. The index leaves out the defects' absorption, below the Tauc gap or under 0.25 eV in r²SCAN. A nearly gapless cell's index can be a fifth from the others'.", "check_against_measurements": {"summary": "Against measurements on chalcogenide films and glasses, this method's mean error, and its root-mean-square error in a change, were: density 3% low and 4% (32 cases, and 1 with no value); Young's modulus 14% low and 20% (32 cases); index 7% high and 11% (18 cases); dielectric constant κ 4% high and 24% (8 cases, and 2 with no value); Tauc gap 22% low and 29% (27 cases). Over amorphous materials of all sorts, they were 1% high and 2% for 50 bond lengths, and 1% high and 13% for 53 coordination numbers. Between like materials the Tauc gap did no better than predicting no change. There were too few cases to judge dielectric constant κ. No formation energy or thermal conductivity was compared.", "properties": {"density": {"bar": "met", "least_change_taken_as_resolved": "10%"}, "Young's modulus": {"bar": "missed, with an error in a change of 20%, against a bar of 13% and 44% for predicting no change", "least_change_taken_as_resolved": "22%"}, "refractive index": {"bar": "missed, with an error in a change of 11%, against a bar of 3.5% and 22% for predicting no change", "least_change_taken_as_resolved": "13%"}, "mean bond length": {"bar": "missed, with an error in a change of 2.7% among films, against a bar of 2% and 22% for predicting no change", "least_change_taken_as_resolved": "4%"}, "mean coordination number": {"bar": "missed, with an error in a change of 13% (15% among films), against a bar of 10% and 69% for predicting no change", "least_change_taken_as_resolved": "17%"}}, "failed": {"Tauc gap, between like materials": "an error in a change of 29%, against a bar of 9% and 24% for predicting no change"}}, "atoms_in_the_cell": {"Ge": 33, "Sb": 30, "Te": 34}, "density_g_per_cm3": 5.636, "youngs_modulus_gpa": 28.927, "mean_coordination": 3.093, "mean_bond_length_angstrom": 2.722, "formation_energy_ev_per_atom": 0.073, "bulk_modulus_gpa": 22.127, "shear_modulus_gpa": 11.281, "failures": [], "structure_from_the_learned_potential": {"cubic_cell_side_angstrom": 14.444, "positions_angstrom": {"Ge": [[6.429, 0.075, 13.978], [7.615, 6.786, 6.333], [3.069, 2.334, 13.855], [11.454, 6.615, 2.427], [6.395, 9.134, 11.783], [3.63, 12.418, 1.301], [11.792, 5.88, 0.152], [13.452, 1.73, 9.077], [4.726, 1.082, 12.467], [5.916, 12.624, 10.494], [10.525, 2.948, 2.335], [2.911, 6.48, 1.897], [0.595, 5.601, 1.431], [9.804, 5.121, 3.406], [3.572, 13.132, 7.271], [6.243, 8.202, 9.552], [12.215, 12.758, 11.622], [3.196, 5.08, 10.971], [8.691, 14.268, 13.131], [5.012, 0.433, 10.095], [13.54, 14.387, 2.644], [10.025, 7.775, 8.852], [1.612, 11.969, 4.007], [11.487, 6.79, 7.137], [2.794, 0.393, 8.932], [13.394, 10.19, 2.506], [8.292, 12.611, 11.308], [6.105, 5.074, 13.536], [5.514, 7.506, 13.399], [0.775, 0.49, 10.757], [0.921, 2.404, 5.76], [6.592, 5.787, 9.579], [11.981, 3.46, 0.306]], "Sb": [[12.954, 10.396, 8.448], [3.762, 9.144, 6.176], [8.344, 11.331, 1.618], [3.727, 8.873, 9.078], [4.579, 0.052, 5.18], [11.727, 8.824, 10.556], [9.625, 9.188, 4.719], [2.003, 0.106, 0.777], [12.854, 5.775, 9.231], [2.434, 10.137, 0.443], [11.128, 0.691, 6.09], [2.684, 6.24, 8.513], [8.5, 4.073, 14.228], [8.337, 7.867, 0.708], [4.47, 10.938, 11.95], [11.699, 10.938, 13.527], [10.304, 13.67, 9.93], [10.66, 9.117, 2.015], [7.407, 5.72, 2.433], [7.99, 9.056, 7.747], [9.741, 6.43, 13.069], [9.009, 0.743, 2.756], [9.033, 2.214, 11.972], [5.84, 11.967, 14.391], [7.186, 14.063, 6.604], [5.588, 3.926, 11.187], [9.706, 5.065, 6.086], [1.693, 7.142, 5.831], [11.865, 2.707, 12.146], [10.31, 13.139, 0.556]], "Te": [[8.702, 10.216, 12.378], [5.715, 11.722, 8.032], [6.687, 7.898, 4.169], [8.867, 11.907, 4.352], [7.052, 1.43, 8.821], [12.451, 2.196, 4.052], [2.706, 13.705, 12.451], [3.338, 2.255, 7.13], [11.025, 2.542, 8.189], [1.489, 3.332, 11.972], [1.601, 0.434, 3.761], [4.626, 11.887, 3.666], [13.996, 6.924, 13.852], [1.525, 9.16, 2.956], [13.128, 12.199, 4.306], [8.385, 1.988, 5.244], [13.649, 6.082, 3.638], [0.411, 7.706, 9.596], [5.722, 5.195, 7.193], [4.298, 4.234, 0.849], [12.462, 8.844, 5.851], [13.065, 0.355, 13.087], [6.473, 1.467, 1.735], [14.442, 12.187, 10.439], [10.67, 11.99, 7.748], [1.808, 11.229, 6.656], [14.406, 3.004, 1.112], [14.106, 11.74, 0.406], [14.111, 0.217, 6.969], [9.171, 5.412, 9.676], [5.047, 8.898, 1.111], [3.063, 7.24, 12.512], [0.37, 3.919, 8.335], [3.175, 5.322, 4.327]]}}, "structure_relaxed_by_dft": {"cubic_cell_side_angstrom": 14.519, "positions_angstrom": {"Ge": [[6.426, 0.135, 13.99], [7.667, 6.841, 6.381], [2.963, 2.389, 13.822], [11.543, 6.599, 2.452], [6.37, 9.233, 11.819], [3.643, 12.531, 1.42], [11.895, 5.86, 0.179], [13.233, 1.658, 9.284], [4.713, 1.162, 12.497], [5.992, 12.74, 10.501], [10.583, 2.928, 2.338], [2.989, 6.451, 1.866], [0.641, 5.589, 1.509], [9.888, 5.09, 3.468], [3.66, 13.237, 7.315], [6.177, 8.239, 9.584], [12.342, 12.772, 11.644], [3.056, 5.276, 11.03], [8.696, 14.379, 13.133], [5.052, 0.459, 10.144], [13.764, 14.507, 2.657], [10.005, 7.826, 8.984], [1.71, 12.112, 3.922], [11.48, 6.757, 7.316], [2.819, 0.342, 9.032], [13.488, 10.176, 2.561], [8.364, 12.731, 11.281], [6.082, 5.178, 13.538], [5.497, 7.626, 13.485], [0.815, 0.415, 10.873], [0.794, 2.459, 6.019], [6.523, 5.814, 9.576], [12.098, 3.43, 0.352]], "Sb": [[13.08, 10.244, 8.526], [3.92, 9.272, 6.109], [8.334, 11.416, 1.476], [3.686, 8.91, 8.985], [4.727, 0.126, 5.253], [11.787, 8.773, 10.709], [9.62, 9.307, 4.764], [2.099, 0.208, 0.924], [12.829, 5.788, 9.496], [2.553, 10.134, 0.455], [11.198, 0.638, 6.057], [2.623, 6.25, 8.428], [8.51, 4.14, 14.225], [8.409, 7.839, 0.691], [4.492, 11.118, 11.976], [11.739, 10.927, 13.506], [10.478, 13.673, 9.926], [10.665, 9.071, 2.064], [7.493, 5.721, 2.458], [7.98, 9.091, 7.836], [9.859, 6.455, 13.126], [9.073, 0.689, 2.712], [9.127, 2.262, 12.003], [5.813, 12.116, 14.426], [7.318, 14.211, 6.664], [5.444, 4.033, 11.229], [9.69, 5.029, 6.187], [1.782, 7.292, 5.715], [11.99, 2.667, 12.266], [10.324, 13.248, 0.452]], "Te": [[8.708, 10.306, 12.326], [5.796, 11.796, 8.048], [6.878, 7.989, 4.162], [8.947, 12.027, 4.249], [7.084, 1.495, 8.887], [12.521, 2.174, 4.039], [2.716, 13.823, 12.598], [3.275, 2.265, 7.269], [10.913, 2.537, 8.107], [1.437, 3.352, 11.875], [1.657, 0.572, 3.881], [4.826, 12.069, 3.759], [14.113, 6.936, 14.017], [1.664, 9.289, 3.008], [13.333, 12.276, 4.292], [8.407, 2.041, 5.159], [13.723, 6.066, 3.703], [0.405, 7.6, 9.731], [5.713, 5.264, 7.144], [4.352, 4.198, 0.8], [12.59, 8.709, 5.967], [13.084, 0.262, 13.231], [6.525, 1.427, 1.739], [0.051, 12.197, 10.448], [10.826, 11.9, 7.813], [1.933, 11.315, 6.57], [0.043, 3.018, 1.094], [14.113, 11.673, 0.395], [14.045, 0.21, 7.096], [9.096, 5.412, 9.756], [5.082, 8.956, 1.174], [3.027, 7.496, 12.556], [0.215, 3.811, 8.589], [3.133, 5.27, 4.306]]}}, "run_times": ["melt and quench on a learned NEP in LAMMPS, and an anneal on PET-MAD-S 1.6, 6 runs (97 to 103 atoms): 1,307 to 1,435 s each on 4 vCPUs (AMD EPYC).", "r²SCAN+rVV10 relaxation in VASP, 6 runs (97 to 103 atoms): 510 to 1,214 s each on 16 vCPUs (AMD EPYC, Intel Xeon).", "r²SCAN response to a field in VASP, with no result, 3 runs: 50 to 110 s each on 16 vCPUs (AMD EPYC, Intel Xeon).", "r²SCAN+rVV10 elastic constants in VASP, 6 runs (97 to 103 atoms): 642 to 2,006 s each on 16 vCPUs (AMD EPYC, Intel Xeon).", "HSE06 levels in VASP, 4 runs (97 to 103 atoms): 181 to 300 s each on 16 vCPUs (AMD EPYC, Intel Xeon).", "r²SCAN optical spectrum in VASP, 4 runs (97 to 103 atoms): 396 to 591 s each on 16 vCPUs (AMD EPYC, Intel Xeon).", "r²SCAN response to a field in VASP (103 atoms): 4,363 s on 16 vCPUs (AMD EPYC).", "r²SCAN+rVV10 force constants in VASP (103 atoms): 591 s on 16 vCPUs (AMD EPYC)."]}